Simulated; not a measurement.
{"fragment": "SiCl3CH3", "formula": "SiCH3Cl3", "face": "Ru(0001)", "about": "Part of a network of reactions for the thermal atomic layer deposition of Ru on itself. The slab was cut from the crystal at rev-vdW-DF2's lattice (a = 2.711, c = 4.276 Å), and is 6.4 Å thick, with its lowest 50% of atoms held. In rev-vdW-DF2's tests of this slab with Cl, CO and an adatom, a finer k-mesh than the energies' moved an energy of adsorption by up to 0.01 eV (0.5%), a wider cell (where the site was the same) by 0.01 eV (0.6%), and more held layers by 0.07 eV (3.3%), where the percentages are of those energies' mean size.", "method": "Plane-wave PAW DFT. rev-vdW-DF2 made the structures and vibrations, from starts that learned potentials proposed, and r²SCAN+rVV10, optB88-vdW and RPBE are single points on those structures. optB88-vdW is close kin to rev-vdW-DF2, so their agreement shows little, and RPBE has no dispersion, so it binds large fragments too weakly. A star marks what is adsorbed. Each fragment is alone in its cell on a clean face, where a film that grows is crowded and rough. Energies are electronic, with no zero-point energy unless they say so. The slab is Ru64, with its lowest 32 atoms held, in a cell of 1.02 nm² by 25 Å, with a dipole correction. Its k-mesh is 2×2 shifted for structures and 3×3 shifted for energies, which are extrapolated from a Gaussian smearing of 0.2 eV. Each energy had a search for lower electronic states. rev-vdW-DF2's also tested for a magnet, and the other methods have spin only where it found one. Free molecules and solids were relaxed in rev-vdW-DF2 too, in cells and meshes of their own, and each method has one cutoff for them and the slab. Atoms count as bonded within 1.22 times the sum of their covalent radii plus 0.1 Å, and hollows of different stacking aren't told apart. Wavenumbers are with the slab held still, so by the reduced mass the stretch of a bond to one of its atoms is too low, by up to about half where that atom is much the lighter.", "search": "The learned potential PET-MAD relaxed 112 starts, which were made by bringing the free molecule down onto the face, so a form that lies behind a barrier isn't among them. It then tried 96 changes to the lowest. Another learned potential relaxed 144 more starts. DFT relaxed 5 of the proposed structures.", "known_errors": ["Against 9 binding energies of H, O and small molecules on Ru, Rh and Ir, derived from measurements, the mean absolute error was 0.33 eV (29% of the mean size) in rev-vdW-DF2, 0.49 (43%) in r²SCAN+rVV10, 0.33 (29%) in optB88-vdW and 0.29 (25%) in RPBE. In rev-vdW-DF2, all of them were too strong. RPBE's error is mostly that of NH₃ and two alkanes, which it binds too weakly or not at all. In rev-vdW-DF2, 7 differences between them of over 0.2 eV (0.61 on average) were 25% off, and 100% had the right sign. So rev-vdW-DF2 missed our pass mark (0.2 eV and 25%, with differences under 50% off and 85% right in sign). Trends between faces are barely tested. No measured case had a halogen, a precursor or a large ligand, or was on Mo or a compound.", "A random 75 early fragments were searched again, about three times as hard and from another seed. In rev-vdW-DF2 that found a state over 0.1 eV lower (3% of a mean formation energy) in 6 of them, by at most 0.8 eV. The larger ones among them had had about 50 to 65 starts on PET-MAD, where later ones have 112."], "adsorption_energy_eV": {"reaction": "SiCl3CH3(g) → SiCl3CH3*", "rev-vdW-DF2": -0.66, "r²SCAN+rVV10": -0.88, "optB88-vdW": -0.72, "RPBE": 0.5, "range": "1.38 eV, 200% of their mean size (0.22 eV without RPBE)", "signs": "differ, but only by RPBE's"}, "formation_energy_eV": {"reaction": "CH4(g) + SiH4(g) + 3 HCl(g) → SiCl3CH3* + 4 H2(g)", "rev-vdW-DF2": -3.04, "r²SCAN+rVV10": -3.37, "optB88-vdW": -3.18, "RPBE": -1.46, "range": "1.91 eV, 69% of their mean size (0.33 eV without RPBE)", "signs": "agree"}, "desorption": {"about": "Whole, by detailed balance with an ideal gas, assuming that every collision sticks with no barrier, on 15 sites a nm². It may react sooner. The adsorbate's atoms vibrate harmonically on a rigid slab, with imaginary modes and those under 50 cm⁻¹ raised to that, which understates the entropy of what is loosely bound.", "°C": [200, 300, 400], "rev-vdW-DF2_zero_point_change_on_adsorbing_eV": -0.0, "free_energy_of_adsorption_at_10_Pa_eV": {"rev-vdW-DF2": [0.56, 0.8, 1.04], "r²SCAN+rVV10": [0.34, 0.59, 0.82], "optB88-vdW": [0.5, 0.74, 0.98]}, "log10_rate_constant_per_s": {"rev-vdW-DF2": [9.8, 10.8, 11.5], "r²SCAN+rVV10": [7.5, 8.9, 9.9], "optB88-vdW": [9.2, 10.3, 11.1], "range": [2.3, 1.9, 1.6]}, "unbound_at_this_structure_or_too_weakly_bound_for_a_rate_in": ["RPBE"]}, "in_rev-vdW-DF2": {"bonded": "Cl to 1 Ru (×2)", "bonds_to_the_slab_Å": {"Cl6–Ru(s)": [2.63], "Cl8–Ru(s)": [2.63]}, "own_bonds_Å": {"C1–H2": 1.1, "C1–H3": 1.1, "C1–H4": 1.1, "C1–Si5": 1.84, "Si5–Cl6": 2.09, "Si5–Cl7": 2.05, "Si5–Cl8": 2.09}, "bader_charge_e": -0.0, "bader_charges_e": {"C1": -0.78, "H2": 0.06, "H3": 0.05, "H4": 0.05, "Si5": 2.78, "Cl6": -0.71, "Cl7": -0.73, "Cl8": -0.71}, "work_function_eV": {"clean": 5.3, "with_it": 4.36}, "d_band_centre_of_the_bonded_atoms_when_clean_eV": -1.46, "largest_move_of_a_slab_atom_Å": 0.05, "wavenumbers_cm-1": "29 37 42 60 72 75 130 156 163 202 204 210 396 483 542 740 778 779 1242 1367 1377 2882 2988 3034", "poses_and_their_eV_above_it_on_the_structures_mesh": [["Cl to 1 Ru (×2)", 0.0], ["Cl to 1 Ru (×3)", 0.05]], "structure_Å": "C1 0.00 0.00 3.65; H2 0.35 0.20 2.63; H3 -0.14 0.96 4.17; H4 0.76 -0.60 4.18; Si5 -1.59 -0.92 3.63; Cl6 -1.44 -2.76 2.65; Cl7 -2.28 -1.32 5.52; Cl8 -3.11 0.13 2.65; Ru(s) -1.46 -2.42 0.04; Ru(s) -2.83 -0.05 0.04"}, "run_times": ["a search for a fragment's poses with the learned potential PET-MAD (72 atoms): 438 s on 16 vCPUs (Intel Xeon).", "relaxations with a learned potential, and not DFT (72 atoms): 9 s on one shared H100.", "rev-vdW-DF2 relaxation of a slab, 6 runs (64 to 72 atoms): 29 to 313 s each on 16 vCPUs (AMD EPYC, Intel Xeon).", "rev-vdW-DF2 single point on a slab, with a search for lower electronic states, 4 runs (64 to 72 atoms): 18 to 426 s each on 16 vCPUs (AMD EPYC, Intel Xeon).", "r²SCAN+rVV10 single point on a slab, with a search for lower electronic states, 2 runs (64 to 72 atoms): 115 to 177 s each on 16 vCPUs (AMD EPYC).", "optB88-vdW single point on a slab, with a search for lower electronic states, 2 runs (64 to 72 atoms): 35 to 85 s each on 16 vCPUs (AMD EPYC).", "RPBE single point on a slab, with a search for lower electronic states, 2 runs (64 to 72 atoms): 31 to 86 s each on 16 vCPUs (AMD EPYC, Intel Xeon).", "rev-vdW-DF2 force constants of an adsorbate by finite differences in the DFT code, 2 runs (72 atoms): 427 to 561 s each on 16 vCPUs (AMD EPYC, Intel Xeon)."]}